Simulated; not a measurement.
{"formula": "Y5Ge3", "space_group": "P6_3/mcm", "property": "dilute substitutional solute", "of": {"solute": "P"}, "method": {"name": "r²SCAN supercell, relaxed in a fixed cell and corrected for its strain", "program": "dft", "known_error": "In pure non-magnetic metals, plain r²SCAN missed 22 measured heats of solution by 0.13 eV on average and up to 0.5, 32 changes of volume by 0.6 Å³ and up to 3.8, with transition metals' the worst, and 18 bindings with a vacancy by 0.07 eV and up to 0.2, and all three heats at saturation were 0.3 to 0.7 eV too high; no compound was checked."}, "notes": ["One atom of P took the place of one of Ge or Y in a supercell of 48 atoms that repeats every 10.7 Å, and the atoms were relaxed in the fixed cell. Each of three unlike sites was calculated.", "An element's sites are numbered in the order in which the structure lists them."], "caution": "Some of these results are doubtful; see the notes after them.", "structure": {"cell": {"a": 8.497, "c": 6.441}, "sites": [["Y", "4d", "1/3", "2/3", 0], ["Y", "6g", 0.2429, 0, 0.25], ["Ge", "6g", 0.607, 0, 0.25]], "relaxed_in": "r²SCAN", "starting_structure": "a calculated one from the Materials Project"}, "values": {"replaces": "Ge", "heat_of_solution_from_its_element_eV": -3.34, "chemical_potential_of_the_replaced_atom_for_that_heat_from_its_element_eV": -2.47, "heat_of_solution_at_saturation_eV": 0.42, "change_of_volume_Å3_per_solute_atom": -6.5}, "ground_state": {"method": "r²SCAN", "program": "dft", "energy_above_hull_meV_per_atom": 0, "magnetic_order": "none"}, "notes_on_the_results": {"notes": ["Its heat of solution on Ge is −3.34 eV, counted from black P (space group Cmce; measured enthalpies usually start from red P or else from white P, which lies higher), so dissolving it gives off heat. That is for the growth of the host that favours the solute most, with a chemical potential, counted from the element at 0 K, of −2.47 eV for Ge, in equilibrium with elemental Y. The heat would be 0.14 eV on Y2 and 1.19 eV on Y1, in the growth that favours each. So those differences needn't be site preferences. The P prefers the site of Ge to that of Y2 by 3.81 eV where the host is grown poorest in Ge, and the site of Ge to that of Y2 by 2.93 eV where it is poorest in Y. At saturation the heat on Ge is 0.42 eV, with chemical potentials, counted from the elements at 0 K, of −3.76 eV for P and −2.47 eV for Ge, in equilibrium with elemental Y and solid Y₆P₅ from Alexandria. That heat depends on how stable solid Y₆P₅ really is, for which only a predicted structure was used. The higher the heat at saturation, the less dissolves.", "With the P on Ge, relaxing moves the nearest atoms: 9 Y by 0.01 Å inwards on average. The P ends 0.03 Å off the site, and as nearest neighbours has 9 Y at 2.88 to 3.49 Å. By the cell's stress and the host's bulk modulus, each atom of P would shrink the crystal by 6.5 Å³, or 26% of a mean atom's volume. This state has no moments, and no run started with one on the solute.", "On Y2 the P would change the volume by +7.7 Å³, ends 2.41 Å off the site, and has 5 Y at 2.67 to 2.80 Å. On Y1 it would change the volume by −0.1 Å³, ends 1.06 Å off the site, and has 1 Ge at 2.33 Å and 1 Y at 2.72 Å.", "No site between the atoms was calculated. Each cell was relaxed again after the P had been pushed 0.3 Å off its place, so that no symmetry could hold it. That lowered the cell's energy by 0.47 eV for the lone P on Y1, and the results above are for that form. A lower form may still have been missed. Zero-point motion and the entropy of vibrations are left out."]}, "run_times": {"this_property": ["Choice of a supercell: 2 s on 16 vCPUs (Intel Xeon).", "r²SCAN single point, 7 runs: from 47 s (16 atoms, 336 k-points) to 2.4 min (48 atoms, 112 k-points) on 16 vCPUs (AMD EPYC), summing to 9.9 min.", "r²SCAN relaxation in a fixed cell, 10 runs (48 atoms, 3×3×3 k-mesh): from 36 s (4 steps) to 3.0 min (16 steps) on 16 vCPUs (AMD EPYC), summing to 14 min.", "Together these used 6.3 vCPU-hours.", "Its runs, timed or not, include those on the perfect crystal, but not any shared ones behind its elements' energies and its competing phases."]}}